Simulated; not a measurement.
{"formula": "MgPd6In8", "space_group": "R-3", "property": "plasma frequency and Fermi velocity", "method": {"name": "r²SCAN", "program": "The DFT code and BoltzTraP2 26.3.1", "known_error": "In our tests on 28 metals, its plasma frequencies missed the measured ones by 13% in the median and were mostly too high, most of all in the magnets Fe and FeSn, at 1.7 and 2.6 times the measured."}, "notes": ["BoltzTraP2 interpolated the bands from 2940 irreducible k-points. The sums over the Fermi surface are at 300 K, without spin–orbit coupling. The plasma frequency is Drude's, unscreened. All electrons are taken to have one mean free path λ, which isn't calculated. Correlations that make electrons heavier are left out."], "values": {"plasma_frequency_eV": 5.15, "rms_fermi_velocity_1e5_m_per_s": 8.52, "resistivity_times_mean_free_path_1e-16_ohm_m2": 16.8, "lowest_plasma_frequency_eV": 4.67, "highest_plasma_frequency_eV": 5.37, "resistivity_times_mean_free_path_along_best_axis_1e-16_ohm_m2": 16.1, "resistivity_times_mean_free_path_along_worst_axis_1e-16_ohm_m2": 18.4}, "structure": {"cell": {"a": 7.866, "c": 16.595}, "sites": [["Mg", "3a", 0, 0, 0], ["Pd", "18f", 0.0001, 0.3337, 0.6172], ["In", "6c", 0, 0, 0.3324], ["In", "18f", 0.0035, 0.3258, 0.118]], "relaxed_in": "r²SCAN", "starting_structure": "a calculated one from the Alexandria database"}, "ground_state": {"method": "r²SCAN", "program": "dft", "energy_above_hull_meV_per_atom": 0, "magnetic_order": "none"}, "notes_on_the_results": {"notes": ["The plasma frequency is 5.37 eV in the ab plane and 4.67 along c, with a root mean square of 5.15. On their own k-mesh, these sums have 0.28 states per eV and atom at the Fermi level.", "The resistivity times λ is 16.1 × 10⁻¹⁶ Ω m² in the ab plane and 18.4 along c, with a harmonic mean of 16.8."]}, "run_times": {"this_property": ["r²SCAN single point with band energies, 11 runs (15 atoms, 162 k-points): from 14 s (bands at 56 k-points) to 74 s (bands at 980 k-points) on 16 vCPUs (AMD EPYC), summing to 8.7 min.", "BoltzTraP2, band interpolation and Boltzmann transport, 5 runs (15 atoms): from 9 s (4 bands, 56 irreducible k-points) to 53 s (6 bands, 2,940 irreducible k-points) on 4 vCPUs (Intel Xeon), summing to 95 s.", "Together these used 2.4 vCPU-hours."]}}